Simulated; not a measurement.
{"formula": "AlTa2O6", "space_group": "P4_2/mnm", "property": "relaxed structure and formation energy", "method": {"name": "r²SCAN", "program": "dft", "known_error": "On oxides and halides in our tests, it missed measured formation enthalpies by 0.07 eV per atom and volumes by 1% on average. Its competing phases and elements may have used any of our builds. Put on one zero, their energies agreed within 0.13 meV per atom in nine of ten, but about one magnetic run in fifty ended in another state."}, "notes": ["A learned potential took the relaxation's first steps, and DFT finished it. No distortion of lower symmetry was looked for, except any that an order of spins or orbitals brings, so the crystal may be unstable against one.", "The values with spin–orbit coupling rest on a further run, with no atom moved and the spins started along c. All the others leave it out.", "The hull is built from a list of measured and predicted phases of these elements, in the same method. Most of those were relaxed by a learned potential and then loosely by DFT, which in a few left the potential's cell as it was.", "In our tests the cohesive energies of 22 transition metals missed by 0.4 eV per atom on average, and a compound carries its elements' errors in proportion.", "A label such as O1 counts that element's sites, in the structure's order.", "The formation energy is relative to fcc Al, bcc Ta and O₂ molecules.", "Our list of phases has no other structure of this formula, so none was compared.", "r²SCAN can choose the wrong magnetic order, or give one to a crystal that really has none."], "caution": "Some of these results are doubtful; see the notes after them.", "values": {"formation_energy_eV_per_atom": -3.069, "energy_above_hull_meV_per_atom": 34, "cohesive_energy_eV_per_atom": 7.13, "band_gap_eV": 0.72, "gap_is_direct": false, "least_direct_gap_eV": 0.77, "density_g_per_cm3": 8.36, "volume_Å3_per_atom": 10.7, "magnetic_order": "antiferromagnetic", "kind_of_order_is_decided_in_this_method": true, "net_moment_μB_per_formula_unit": 0.0, "formation_energy_with_spin_orbit_eV_per_atom": -3.066, "band_gap_with_spin_orbit_eV": 0.69, "dimensions_of_bonding": 3, "is_polar": false, "nearest_neighbours_Å": {"Al–O": 1.87, "Ta–O": 2.0}, "neighbours": {"Al": "6 O (2 at 1.87 and 4 at 1.92 Å) [AlO₆ octahedron, angles 83 to 97°]", "Ta": "6 O (2 at 2.00, 2 at 2.01 and 2 at 2.05 Å) [TaO₆ octahedron, angles 77 to 97°]", "O1": "1 Al at 1.87 Å and 2 Ta at 2.01 Å", "O2": "1 Al at 1.92 Å and 2 Ta at 2.00 and 2.05 Å"}, "shortest_distances_of_other_pairs_Å": {"Ta–Ta": 2.89, "Al–Ta": 3.05}, "lowest_mixture_of_other_formulas": [{"formula": "AlTaO4", "space_group": "Pbcn", "share_of_atoms": 0.571, "formation_energy_eV_per_atom": -3.209, "structure_is_from": "the Materials Project"}, {"formula": "Ta2O5", "space_group": "C2/c", "share_of_atoms": 0.278, "formation_energy_eV_per_atom": -3.09, "structure_is_by_analogy": true}, {"formula": "Al2Ta6O11", "space_group": "P-3m1", "share_of_atoms": 0.151, "formation_energy_eV_per_atom": -2.727, "structure_is_from": "our own calculations"}], "energy_above_that_mixture_meV_per_atom": 34}, "structure": {"cell": {"a": 4.632, "c": 8.98}, "sites": [["Al", "2a", 0, 0, 0], ["Ta", "4e", 0, 0, 0.3392], ["O", "4f", 0.2859, 0.2859, 0], ["O", "8j", 0.3053, 0.3053, 0.3398]], "relaxed_in": "r²SCAN", "before_relaxation": {"source": "a calculated one from the Alexandria database", "space_group": "P4_2/mnm", "cell": {"a": 4.676, "c": 9.05}, "sites": [["Al", "2a", 0, 0, 0], ["Ta", "4e", 0, 0, 0.3389], ["O", "4f", 0.2864, 0.2864, 0], ["O", "8j", 0.3053, 0.3053, 0.3395]]}}, "notes_on_the_results": {"notes": ["Through its 6 O, Al shares edges with 2 Ta, and corners with 8 Ta. Through its 6 O, Ta shares edges with 1 Al and 1 Ta, and corners with 4 Al and 4 Ta (Ta–O–Ta 128°).", "The relaxed crystal is itself among the listed phases, one from Alexandria.", "The band gap is indirect, from R to Z. The least direct gap lies at a point near k = (0.25, 0.25, 0.5). Here k is in the reciprocal axes of the conventional cell.", "Where a spin is spread over several atoms, as here, the gap in r²SCAN was typically about half of HSE06's in our tests."]}, "run_times": {"relaxation_and_ground_state": ["The learned potential PET-MAD, first guess at the structure, which DFT may not use (18 atoms): 11 s on 4 vCPUs (Intel Xeon).", "r²SCAN single point, 4 runs (spin-polarised): from 4 s (18 atoms, 75 k-points) to 11 s (36 atoms, 32 k-points, light settings) on 16 vCPUs (Intel Xeon), summing to 34 s.", "r²SCAN single point, 14 runs: from 6 s (18 atoms, 64 k-points, light settings) to 25 s (18 atoms, 192 k-points, spin-polarised) on 4 vCPUs, summing to 3.8 min.", "r²SCAN relaxation (18 atoms, 100 k-points, spin-polarised, 7 steps): 19 s on 4 vCPUs (AMD EPYC 9R45).", "r²SCAN single point with band energies (18 atoms, 192 k-points, bands at 113 k-points, spin-polarised): 4 s on one H100 GPU.", "r²SCAN single point with band energies, 2 runs (18 atoms, spin-polarised): 18 s (64 k-points, bands at 18 k-points) and 28 s (192 k-points, bands at 23 k-points) on 4 vCPUs.", "r²SCAN+SOC single point with band energies (18 atoms, 64 k-points, bands at 18 k-points): 3.8 min on 4 vCPUs (Intel Xeon).", "Together these used 45 vCPU-minutes and 4 s of an H100."]}}